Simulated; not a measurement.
{"formula": "KLiCoCl4", "space_group": "P2_1/m", "property": "effective masses", "method": {"name": "r²SCAN+U+rVV10 without spin–orbit coupling or phonons, as the bare bands' conductivity masses, averaged over each edge's carriers at 300 K", "program": "The DFT code and BoltzTraP2 26.3.1"}, "notes": ["A carrier's mass is the harmonic mean over directions.", "The distance to the next band is the least at one k-point, among the states within 0.1 eV of the edge.", "The moments are held in their order, which a real crystal may have lost at 300 K. Another order, even of nearly the same energy, can halve or double a heavy mass.", "Values are capped at 50 mₑ. A heavier mass is only rough, and the interpolation's noise can make it far too light.", "These masses can depend strongly on the U, and with the same U two codes differed by a quarter in one of our tests. Real carriers in such a crystal may hop as small polarons, which are left out.", "Coordinates of k are in the reciprocal axes of the conventional cell.", "The remaining notes are on the crystal's structure and ground state.", "In our tests on five chlorides and bromides, the gap in r²SCAN with a U was up to 1.5 eV too narrow.", "r²SCAN+U+rVV10 can choose the wrong magnetic order, or give one to a crystal that really has none."], "caution": "Some of these results are doubtful; see the notes after them.", "values": {"electron_mass_mₑ": 35, "electron_masses_by_direction_mₑ": {"along b": 22, "at 2° from a": 26, "at 2° from the normal to the ab plane": "over 50"}, "electron_density_of_states_mass_mₑ": 15, "effective_density_of_conduction_states_at_300_K_per_cm3": 1.5e+21, "conduction_bottom_at": "zone-boundary point k = (0.5, 0, −0.5)", "distance_to_the_next_conduction_band_of_its_spin_eV": 0.12, "hole_mass_mₑ": 2.7, "hole_masses_by_direction_mₑ": {"along b": 1.1, "normal to the bc plane": 8.0, "along c": 24}, "hole_density_of_states_mass_mₑ": 4.0, "effective_density_of_valence_states_at_300_K_per_cm3": 2e+20, "valence_top_at": "zone-boundary point k = (0, 0, 0.5)", "distance_to_the_next_valence_band_of_its_spin_eV": 0.1}, "structure": {"cell": {"a": 6.138, "b": 6.948, "c": 8.204, "beta": 104.01}, "sites": [["K", "2e", 0.227, 0.25, 0.0744], ["Li", "2e", 0.288, 0.25, 0.6428], ["Co", "2e", 0.7959, 0.25, 0.6672], ["Cl", "2e", 0.5032, 0.25, 0.4392], ["Cl", "2e", 0.6157, 0.25, 0.883], ["Cl", "4f", 0.0508, 0.0057, 0.7227]], "relaxed_in": "r²SCAN+U+rVV10 (U = 2.3 eV on Co)", "starting_structure": "a calculated one from the Alexandria database"}, "ground_state": {"method": "r²SCAN+U+rVV10", "program": "dft", "energy_above_hull_meV_per_atom": 67, "magnetic_order": "antiferromagnetic"}, "notes_on_the_results": {"notes": ["Electrons, whose edge lies at the zone-boundary point k = (0.5, 0, −0.5): 21.5 mₑ along b, 26.3 at 2° from a and 490 at 2° from the normal to the ab plane, with a harmonic mean of 34.6. Their density-of-states mass, with all bands and valleys, is 15.0 mₑ. At the edge's own wavevector, the next band of its spin lies 0.32 eV higher. Among the states within 0.1 eV of the edge, that vertical distance falls to about 0.12 eV."], "on_the_method": {"known_error": "We have no test on magnets or on bands as narrow as its electrons', whose masses depend strongly on the functional and the U, and whose real carriers often hop as small polarons."}}, "run_times": {"this_property": ["r²SCAN+U+rVV10 single point with band energies, 5 runs (14 atoms, 120 k-points, spin-polarised): from 54 s (bands at 53 k-points) to 2.5 min (bands at 320 k-points) on 16 vCPUs (Intel Xeon), summing to 8.6 min.", "BoltzTraP2, band interpolation and Boltzmann transport (14 atoms, 12 bands, 560 irreducible k-points): 7 s on 4 vCPUs (Intel Xeon).", "Together these used 2.3 vCPU-hours."]}}